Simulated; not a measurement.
{"formula": "CrCo2Rh", "space_group": "I-4m2", "property": "orbital make-up of the electronic states", "method": {"name": "r²SCAN, with Löwdin's projections of the states", "program": "our DFT code", "known_error": "In our tests on 61 crystals, our DFT code and VASP agreed within 0.05 eV on a centre and 1 point on a share nine times in ten, but another choice of orbitals often changes a share by 10 to 60% of itself, and typically moves a centre by 0.1 eV, or by 0.3 for an early metal's d and 0.7 for a metal's p."}, "notes": ["Our DFT code projects the states on free atoms' orbitals, made orthogonal by Löwdin's method, and our own script averages over energy, so counts and shares are approximate.", "A shell's centre is the mean energy of the middle 80% of its filled states, over all its element's atoms, and its marks are the means around their 10% and 90% points. Its count includes its share of the bonds, so a formally empty shell has one too.", "Energies are from the Fermi level, and states are counted down to −12 eV, or −17 for Cr 3d. A shell may have gaps between its marks, so its centre is a mean and needn't be a level. Weight in a distant band can pull a mark far out, and the centre too.", "Densities of states are of both spins, and are converged to about 5%, except beside narrow peaks and in dips. Those at the Fermi level are averaged over about 0.1 eV, so beside a steep edge they take in its tail.", "The rest of the states lies in shells that aren't named, such as most elements' outer s, or in no orbital, as between the atoms. Most metals' empty p shells aren't projected on, so their neighbours' counts and shares take in part of that weight.", "The remaining notes are on the crystal's structure and ground state.", "r²SCAN puts the magnetic metals Cr, Fe and Co too low in energy beside many of their compounds, so one that has been made can seem unstable, most of all where that element is among its competing phases.", "r²SCAN can give a metal moments that are too large, or that the real one lacks, and can choose the wrong order."], "structure": {"cell": {"a": 3.694, "c": 7.178}, "sites": [["Cr", "2a", 0, 0, 0], ["Co", "2b", 0, 0, 0.5], ["Co", "2c", 0, 0.5, 0.25], ["Rh", "2d", 0, 0.5, 0.75]], "relaxed_in": "r²SCAN", "starting_structure": "a calculated one from the Alexandria database"}, "values": {"filled_shells": {"Cr 3d": {"electrons_per_atom": 5.0, "centre_eV": -2.47, "lower_mark_eV": -4.8, "upper_mark_eV": -0.6}, "Co 3d": {"electrons_per_atom": 7.7, "centre_eV": -2.7, "lower_mark_eV": -4.7, "upper_mark_eV": -0.7}, "Rh 4d": {"electrons_per_atom": 8.3, "centre_eV": -3.3, "lower_mark_eV": -5.2, "upper_mark_eV": -1.1}}, "states_at_the_fermi_level_per_eV_per_atom": 0.72, "mean_states_per_eV_per_atom_in_ranges_from_the_fermi_level": {"−1.5 to 0 eV": 1.25, "−0.3 to 0 eV": 0.86, "0 to 0.3 eV": 0.76, "0 to 1.5 eV": 1.1}, "shares_at_the_fermi_level_percent": {"Co 3d": 54, "Cr 3d": 20, "Rh 4d": 14, "the rest": 12}, "states_at_the_fermi_level_per_eV_per_atom_of_its_element": {"Cr 3d": 0.57, "Co 3d": 0.79, "Rh 4d": 0.41}}, "ground_state": {"method": "r²SCAN", "program": "our DFT code", "energy_above_hull_meV_per_atom": 124, "magnetic_order": "ferrimagnetic"}, "notes_on_the_results": {"notes": ["Within 1.5 eV of the Fermi level the density of states, per eV and atom and averaged over about 0.1 eV, is highest (1.91) at −1.35 eV. Within 1.5 eV of the Fermi level it is lowest (0.72) at the Fermi level."]}, "run_times": {"this_property": ["Our DFT code, r²SCAN single point with density of states (4 atoms, 11×11×11 k-mesh, 20×20×20 k-mesh for the density of states, spin-polarised): 33 s on 16 vCPUs (AMD EPYC)."]}}